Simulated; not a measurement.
{"film": "amorphous In–Ga–Zn oxide (In:Ga:Zn = 3:2:1)", "defect": "an oxygen vacancy", "series": "Oxygen vacancies in amorphous In–Ga–Zn oxide (In:Ga:Zn = 3:2:1), from site to site", "method": "Plane-wave PAW DFT in our DFT code, at the one k-point (¼, ¼, ¼) and at the film's own fixed lattice. r²SCAN found the structures, with the middle of a smooth cutoff at 330 eV in the searches and then at 540 eV. HSE06, DD-PBE0 and HISS are single points at those structures, at 510 eV. DD-PBE0 has 1/ε∞ = 0.267 of exact exchange, by the film's calculated ε∞, and HISS is a double range-separated hybrid. An even number of electrons was relaxed without spin, and then tested for a lower magnetic state in r²SCAN, but in the hybrids only at saddles with a narrow gap. \"HSE06, relaxed\" is no single point, but has each structure converged again in HSE06. At each charge DFT relaxed starting structures about the site, and for a full shell that stayed there a learned potential proposed more. The lowest form at the site was taken, which needn't be the lowest in the cell. Where hops were searched, it then settled, step by step, into any lower minimum that it reaches with its electrons kept, either over less than 0.2 eV or, if that minimum is no hop away, by a way no higher than its lowest hop. Values are for the settled form unless they say otherwise. A vacancy lies at that O site of the perfect film which is left over when all O are matched to those by the least movement, so it can move while trapped electrons stay on some of the same metals. An ionised one often settles at another site, and its main level then includes that move. Annealing, which wasn't done, would let an ionised one find lower sites and the glass close up further about it, and so raise its levels. A formation energy has the Fermi level at the conduction edge, counts O from ½O₂ and H from ½H₂ at rest, and has Kumagai and Oba's correction for a charge's images. A level (q/q′) is the Fermi level at which those charges tie. Levels are counted from the same method's conduction edge in the perfect cell, with its atoms at rest, so a negative one is in the gap and a positive one in the band. That edge is at Γ, from a 2×2×2 mesh. Electrons that spread over more than a quarter of the atoms are the band's, and give no value. Atoms' shares and charges, lengths and harmonic wavenumbers are r²SCAN's. A free energy adds the ideal gas and three modes for each atom that comes or goes, and no other change in the film's vibrations or edges. To see whether the glass itself had relaxed, each full shell's form was undone, with any missing O put back in the best of up to 25 holes. A form one hop away wasn't, and may include such a gain. It's the end of one of the lowest few hops, and others may end lower. In, Ga and Zn count as bonded to O within 2.65, 2.35 and 2.5 Å, and to H within 2.45, 2.2 and 2.25. A bond to O is broken or made if it passes that by 0.15 Å on both sides. Coordinates are in Å from the O, the vacant site, the H or the middle of two H.", "film's_making": "The film is modelled by 8 cubic, periodic and stoichiometric cells of 174 atoms, with no surface and no hydrogen of their own. A learned potential cooled each from a melt, at 10 K/ps from 1,900 to 700 K, at no pressure. r²SCAN relaxed the cells to zero pressure, though a cube keeps a shear stress of about 1 GPa, and aged them: it put a vacancy (neutral, and +2) or a proton at each O, or a hydride beside each metal atom, relaxed, undid that and relaxed again, and kept any form that was over 0.04 eV lower with no O–O or metal–metal bond. A wider search can still find lower ones. A sputtered or ALD film isn't made so, and its structure may differ.", "known_errors": "At 34 sites r²SCAN's search was repeated with twice the effort and another seed. Of their 60 forms, 49 kept their energy within 0.05 eV. Seven came out lower, by up to 0.4 eV (about 30% of r²SCAN's gap), and four higher, by up to 0.75. Forms in five compositions were relaxed again in cells eight times as large, in r²SCAN at the lower cutoff and with no new search. Some bare vacancies then gave their electrons to the band, and fell by 0.4 to 1.5 eV (30% of r²SCAN's gap or more), so the small cell can hold forms that a film wouldn't. They were all three neutral ones whose filled level lay within 0.3 eV of the conduction edge, three of 13 from there to 0.7, and seven of nine at +1 within 0.6, but none of 13 deeper forms. With electrons kept at the defect, 39 levels moved by 0.05 eV (root mean square; 4% of that gap), and 81 formation energies by 0.06, but 20 others, in which more than five atoms move over 0.5 Å, by 0.18 (15%). At the same structures, 16 r²SCAN levels differed in VASP by 0.04 eV, and 40 formation energies by 0.07 (root mean squares; 3 and 5% of the gap). From each method's conduction edge, 29 levels lay on average 0.57 eV higher in r²SCAN than in the RPA with G₀W₀'s edge, and 0.40 higher in HSE06 (19 and 14% of G₀W₀'s gap). DD-PBE0's and HISS's differed from the RPA's by 2 and 5% of it (root mean squares), though their gaps are 17% wider. Where the ionised vacancy barely stays at its site, how far it settles depends on the search. ", "lab_check": "We found no measured thermodynamic level or formation energy of this defect in an amorphous film, so those and their trends with composition are unchecked. In crystalline ZnO, each method makes the vacancy deep, with no stable +1 charge, as is observed. Its filled level's depth there was 32% (1.0 eV) less than its absorption peak's energy in HSE06, which misses our bar of 0.8 eV, and 9 to 11% less in DD-PBE0 and HISS. With no bar set, 53 neutral vacancies' filled levels in amorphous InGaZnO₄ were compared with the mean optical depths of states in two sorts of transistor, which were put down to vacancies only by comparison with DFT. On average HSE06's were 17 and 31% too shallow, DD-PBE0's 36 and 13% too deep, and HISS's within 15%. HSE06's gap of amorphous InGaZnO₄ is 21% under measured ones, and DD-PBE0's and HISS's are 8 to 9% over.", "cell": {"atoms": "In36 Ga24 Zn12 O102", "side_Å": 12.98, "film's_density_g/cm³": 6.15}, "site": "cell 5, site 109 (InGa2Zn), an O that was chosen at random, apart from its cell's others", "that_O_in_the_perfect_film": {"its_metals_(and_how_many_O_each_has)": "Ga at 1.88 Å (4 O), Zn at 2.15 Å (5 O), In at 2.17 Å (6 O), Ga at 2.25 Å (6 O)", "Bader_charge_e": -1.31, "electron's_potential_energy_over_the_mean_at_O_eV": -0.23, "atoms_within_3.5_Å_xyz": "O 0.00 0.00 0.00; Ga -0.55 0.80 -1.61; Zn 2.02 0.56 -0.50; In -1.52 -1.33 0.79; Ga -0.35 1.08 1.95; O -0.31 -0.81 2.57; O 0.97 1.82 -1.83; O -2.32 0.53 1.49; O -0.54 2.67 0.95; O -0.80 -0.43 -2.96; O 2.09 -0.78 -2.26; O -1.76 2.20 -1.57; O 1.47 1.31 2.67"}, "cell's_gap_eV": {"r²SCAN": 1.36, "HSE06": 2.47, "DD-PBE0": 3.33, "HISS": 3.4, "HSE06, relaxed": 2.52}, "calculated_static_permittivity_in_the_correction": 14.0, "charges": [{"charge": "+2", "starting_structures": "30, of which 7 went to another place or bonding", "film's_change": {"furthest_move": "Ga by 1.05 Å", "move_over_0.5_Å": "1 Ga, 5 O and 1 In", "bonds_broken": "2 In–O and 2 Ga–O", "bonds_made": "3 In–O and 2 Ga–O"}, "atoms_within_3.5_Å_xyz": "O -0.02 -0.62 1.86; Zn 2.22 0.64 -0.67; Ga -0.14 1.22 2.16; O -0.61 2.35 0.81; O 0.95 1.79 -1.82; In -1.92 -1.46 1.34; Ga -0.63 1.28 -2.52; O -0.78 -0.48 -2.97; O -2.81 0.39 1.35; O 2.05 -0.75 -2.37; O 2.60 2.17 0.55; O -1.88 2.32 -1.72; Ga 1.14 -1.78 2.76; O 3.43 -0.55 0.38", "formation_energy_eV": {"r²SCAN": 3.37, "HSE06": 3.43, "DD-PBE0": 4.17, "HISS": 4.32, "HSE06, relaxed": 3.5}, "of_which_the_images'_correction_in_r²SCAN_eV": 0.35, "a_lower_form_one_hop_away": {"hop": "the vacancy moves", "barrier_in_r²SCAN_eV": 0.35, "formation_energy_eV": {"r²SCAN": 2.62, "HSE06": 2.74, "DD-PBE0": 3.5, "HISS": 3.74, "HSE06, relaxed": 2.8}}}, {"charge": "+1", "starting_structures": "4, of which 1 gave electrons to the conduction band", "trapped_electrons": {"of_the_highest_filled_level": "In with 4 O has 21% (and gains 0.36 e), Ga with 3 O has 20% (and gains 0.35 e)", "closest_of_those_metals": "In–Ga at 3.09 Å, against 3.35 in the perfect film"}, "film's_change": {"furthest_move": "O by 0.61 Å", "move_over_0.5_Å": "1 O", "bonds_broken": "1 In–O and 1 Ga–O", "bonds_made": "1 In–O and 1 Ga–O"}, "trapped_electrons'_Kohn–Sham_level_eV": {"r²SCAN": -1.26, "HSE06": -1.91, "DD-PBE0": -2.72, "HISS": -2.64, "HSE06, relaxed": -1.78}, "formation_energy_eV": {"r²SCAN": 4.05, "HSE06": 4.11, "DD-PBE0": 4.52, "HISS": 4.88, "HSE06, relaxed": 4.13}, "of_which_the_images'_correction_in_r²SCAN_eV": 0.12}, {"charge": "0", "starting_structures": "32, of which 5 gave electrons to the conduction band", "trapped_electrons": {"of_the_highest_filled_level": "Ga with 3 O has 19% (and gains 0.58 e), In with 4 O has 19% (and gains 0.58 e)", "closest_of_those_metals": "Ga–In at 2.68 Å, against 3.35 in the perfect film"}, "film's_change": {"furthest_move": "O by 0.65 Å", "move_over_0.5_Å": "1 O", "bonds_broken": "1 In–O and 1 Ga–O", "bonds_made": "1 In–O and 1 Ga–O"}, "atoms_within_3.5_Å_xyz": "Ga -0.65 0.62 -1.52; In -1.37 -1.13 0.39; O -0.19 -0.58 2.32; Zn 2.32 0.64 -0.64; O 0.92 1.63 -1.69; Ga -0.06 1.32 2.18; O -0.60 2.38 0.84; O -2.68 0.26 1.44; O 2.07 -0.79 -2.30; O -1.73 2.18 -1.61; O -0.84 -0.43 -3.09; Ga 1.17 -1.77 2.77", "trapped_electrons'_Kohn–Sham_level_eV": {"r²SCAN": -1.19, "HSE06": -1.85, "DD-PBE0": -2.66, "HISS": -2.52, "HSE06, relaxed": -1.86}, "formation_energy_eV": {"r²SCAN": 3.2, "HSE06": 3.0, "DD-PBE0": 3.04, "HISS": 3.36, "HSE06, relaxed": 3.0}}], "level_(+2/0)_from_the_conduction_edge_eV": {"r²SCAN": -0.08, "HSE06": -0.21, "DD-PBE0": -0.57, "HISS": -0.48, "HSE06, relaxed": -0.25}, "that_level_with_the_lower_forms_one_hop_away_eV": {"r²SCAN": 0.29, "HSE06": 0.13, "DD-PBE0": -0.23, "HISS": -0.19, "HSE06, relaxed": 0.1}, "stable_charge_at_the_conduction_edge,_before_any_hop": {"r²SCAN": "0", "HSE06": "0", "DD-PBE0": "0", "HISS": "0", "HSE06, relaxed": "0"}, "those_methods_agree_on_it": true, "levels_with_every_charge_at_the_chosen_site_eV": {"(+2/+1)": {"r²SCAN": 0.68, "HSE06": 0.68, "DD-PBE0": 0.35, "HISS": 0.56, "HSE06, relaxed": 0.64}, "(+1/0)": {"r²SCAN": -0.84, "HSE06": -1.11, "DD-PBE0": -1.48, "HISS": -1.52, "HSE06, relaxed": -1.13}}, "correlation_energy_U_there,_the_second_electron's_level_less_the_first's_eV": {"r²SCAN": -1.52, "HSE06": -1.79, "DD-PBE0": -1.83, "HISS": -2.08, "HSE06, relaxed": -1.77}, "notes": ["In r²SCAN, HSE06 and relaxed HSE06, the other charge is the stable one after that hop."], "note_on_the_runs": "A run of rough relaxations has up to four, with the time of all and the steps of the longest.", "run_times": ["rough r²SCAN relaxations of a search, in our DFT code, 30 runs (173 to 174 atoms): 57 to 1,729 s each on 4 vCPUs (AMD EPYC, Intel Xeon).", "relaxations with a learned potential, and not DFT, 2 runs (173 atoms): 7 to 8 s each on one shared H100.", "r²SCAN relaxation and single point, in our DFT code, 6 runs (173 to 174 atoms): 168 to 466 s each on 8 vCPUs (AMD EPYC, Intel Xeon).", "single points in HSE06, DD-PBE0, HISS, with the search for lower states, in our DFT code, 4 runs (173 to 174 atoms): 41 to 173 s each on one H100.", "HSE06 relaxation and single point, in our DFT code, 4 runs (173 to 174 atoms): 23 to 67 s each on one H100.", "the molecule O₂ in each method, in our DFT code (2 atoms): 291 s on 8 vCPUs (AMD EPYC).", "r²SCAN force constants by finite differences, in our DFT code (174 atoms): 209 s on 8 vCPUs (AMD EPYC).", "single points in r²SCAN, HSE06, DD-PBE0, HISS, with the search for lower states, in our DFT code (174 atoms): 139 s on one H100.", "single points in HSE06, with the search for lower states, in our DFT code (174 atoms): 41 s on one H100."]}